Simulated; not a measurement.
{"formula": "Ba5Ta4O15", "space_group": "P-3m1", "property": "point defect", "of": {"defect": "K on Ba's site", "site": ["Ba", "1a", 0, 0, 0]}, "method": {"name": "HSE06 supercell at one k-point, with the atoms held where r²SCAN left them after a search in PBEsol, and corrected for its size", "program": "VASP 6.6.1, with our DFT code for the band gap and the permittivities, and pydefect 0.10.1 for the correction", "known_error": "Only two deep acceptors' levels were checked, which were 0.06 and 0.13 eV deeper than measured; it binds localised holes less deeply than our study in r²SCAN, by up to 2 eV in the widest gaps."}, "notes": ["Charges from +1 to −1 were calculated, in a supercell of 72 atoms whose images lie 10.0 Å apart. There, at one mean-value k-point, away from Γ, VASP relaxed nine defect structures with PBEsol, and then, with r²SCAN, the best at each charge that the defect held. A relaxation stops, often at its first step in the second functional, once it is predicted to gain under 4 meV more in the first or 8 meV in the second, and that gain is counted. One that runs out of steps may have up to 50 meV left. The size correction (after Kumagai and Oba) uses a static permittivity of 19 to 49 by axis. Of three sites it is on the one that is lowest at a charge of −1, by 0.22 and 0.29 eV in PBEsol. Its other charges were started only there, and on another site its levels may differ.", "Only the nearest neighbours are listed, so longer bonds may be left out.", "In such a compound of Ta, HSE06's gap may be too wide as well as too narrow, and the levels' depths err with it.", "The remaining notes are on the crystal's structure and ground state.", "In a wide-gap oxide of Ti, V, Nb, Ta, Mo or W, the gap in r²SCAN is typically 0 to 15% below the measured edge of absorption, by our tests.", "With spin–orbit coupling a gap in r²SCAN is usually too narrow, so it needn't be nearer the real one than the gap without."], "structure": {"cell": {"a": 5.8, "c": 11.85}, "sites": [["Ba", "1a", 0, 0, 0], ["Ba", "2d", "1/3", "2/3", 0.2114], ["Ba", "2d", "1/3", "2/3", 0.5681], ["Ta", "2c", 0, 0, 0.3137], ["Ta", "2d", "1/3", "2/3", 0.8962], ["O", "3e", 0.5, 0, 0], ["O", "6i", 0.1633, 0.8367, 0.3859], ["O", "6i", 0.1689, 0.8311, 0.8093]], "relaxed_in": "r²SCAN", "starting_structure": "a measured one from the Crystallography Open Database"}, "values": {"host_band_gap_eV": 4.53, "stable_charges": [0, -1], "further_charges_may_be_stable": true, "transition_levels": [{"charges": "0/-1", "above_valence_band_eV": 0.57, "below_conduction_band_eV": 3.96}]}, "ground_state": {"method": "r²SCAN", "program": "our DFT code", "energy_above_hull_meV_per_atom": 0, "magnetic_order": "none"}, "notes_on_the_results": {"notes": ["VASP then ran HSE06 on two of the defect's structures and on the perfect cell, with the atoms held. Those are the states that were stable in r²SCAN or might become so, and the hybrid hasn't tested any other charge. The valence-band top is the perfect cell's highest level, moved by r²SCAN's step from its k-point to the true top, and the gap of 4.5 eV is HSE06's by our DFT code. These values leave out spin–orbit coupling, which narrows the ground state's gap by 0.11 eV.", "As the Fermi level rises through the gap, the defect's charge goes from 0 to −1. (0/−1) lies 0.57 eV above the valence-band top and 3.96 eV below the conduction-band bottom. No positive state was found to be stable in the gap (but no starting structure put a second hole into the first one's distortion).", "Counting from the valence-band top, the study from r²SCAN's energies, in the same gap, has (0/−1) at 0.84 eV. That study's energy at a charge of 0 isn't plain r²SCAN's, whose self-interaction tends to spread a carrier. The trapped hole's energy is taken from its orbital, as calculated in the same structure without that carrier.", "At a charge of −1, it has 12 O at 2.86 to 2.93 Å, where Ba had 12 O at 2.83 to 2.90 Å. At a charge of 0, with one unpaired electron and 85% of the atoms' spin on two O, it has 12 O at 2.82 to 2.95 Å, where Ba had 12 O at 2.83 to 2.90 Å.", "With self-interaction taken out, the study in r²SCAN traps a hole 0.84 eV from the valence-band top, at a charge of 0. Methods can differ by half an eV or more on such a carrier, even on one structure."]}, "run_times": {"this_property": ["Our DFT code, HSE06 single point with band energies (24 atoms, 36 k-points, bands at 1 k-point): 71 s on 16 vCPUs (AMD EPYC).", "Our DFT code, r²SCAN single point with band energies (24 atoms, 75 k-points, bands at 4 k-points): 15 s on 4 vCPUs (AMD EPYC).", "Our DFT code, r²SCAN DFPT Γ-point phonons, permittivity and Born charges with their ground state (24 atoms, 36 k-points, further k-points of its own for the field's response): 56 s on 16 vCPUs (AMD EPYC).", "pydefect, finite-size charge corrections, 14 runs: 2 to 4 s each on 4 vCPUs, summing to 32 s.", "Its runs, timed or not, include those on the perfect crystal, and the semilocal search for the defect's structures."]}}